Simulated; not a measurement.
{"film": "amorphous Ga–Zn oxide (Ga:Zn = 5:1)", "defect": "one H in an oxygen vacancy", "method": "Plane-wave PAW DFT in VASP 6.6.1, with the potentials In_d, Ga_d_GW, Zn, O and H, at 450 eV, in a periodic amorphous cell of about 72 metal atoms, made self-consistent at the one k-point (¼, ¼, ¼). Each run begins with a rough one in PBEsol, which in a charged cell gives a BRMIX warning, as it starts from neutral atoms. Every run is a single point at a structure that r²SCAN relaxed in our DFT code, in a cell that a learned potential had quenched. A defect's structure is a minimum from a search about one site. It needn't be the lowest there, nor its charge the stable one. The cell has one defect for about 100 O, and a uniform background cancels any charge. Its O are matched to the perfect film's by the least movement, which also names any vacant site, and a distance from the defect is from the nearest of that site and its H. r²SCAN and LAK are meta-GGAs, and HSE06 is a screened hybrid. A shift is a core electron's binding energy, as XPS sees it, less its element's mean in the perfect cell. An initial-state shift has no hole, and is that of the depth of r²SCAN's 1s level, for the metals too. A shift with the hole comes from the cost in total energy of taking an electron from one atom's O 1s, In 3d, Ga 2p or Zn 2p shell and out of the cell, while the valence electrons relax, without spin, and the atoms and the other core electrons are held. That cost less the 1s level's depth is set against its mean over eight O, or two atoms of that metal, drawn at random from the perfect cell, and the difference is added to the initial-state shift. A defect's cell is aligned with the perfect one on the levels of the half of the atoms that lie furthest from the defect. The atoms described are any hydroxyl's O, the nearest metal to any H on metal and, where electrons are trapped, the nearby metal or pair of metals whose spheres gain most s electrons in r²SCAN. Beside an H, those must also match the metals that hold the electrons in our DFT code. If that leaves no O or no metal, the most changed one is added, which is that within 4 Å whose 1s level the defect moves most, up or down. In, Ga and Zn count as bonded to O within 2.65, 2.35 and 2.5 Å, and to H within 2.45, 2.2 and 2.25, and H to O within 1.3.", "film's_making": "The film is modelled by 8 cubic, periodic and stoichiometric cells of 174 atoms, with no surface and no hydrogen of their own. A learned potential cooled each from a melt, at 10 K/ps from 1,900 to 700 K, at no pressure. r²SCAN relaxed the cells to zero pressure, though a cube keeps a shear stress of about 1 GPa, and aged them: it put a vacancy (neutral, and +2) or a proton at each O, or a hydride beside each metal atom, relaxed, undid that and relaxed again, and kept any form that was over 0.04 eV lower with no O–O or metal–metal bond. A wider search can still find lower ones. A sputtered or ALD film isn't made so, and its structure may differ.", "known_errors": "An initial-state shift can have the wrong sign beside a defect: in our first 450 or so defects, r²SCAN's hole added 0.4 to 1.0 eV at a hydroxyl, and took 0.3 to 1.0 eV from a metal with trapped electrons, 0.2 ± 0.1 from a hydride's metal and 0.1 ± 0.2 from an O beside a vacancy. Beside a charged defect that was alone, with no free carriers, the shifts would be roughly 0.2 eV higher for each positive charge and lower for each negative one, which can be 100% of them, and that isn't added. The few drawn atoms leave the zero of the shifts with a hole unsure by about 0.04 eV, or 8% of a shift of 0.5 eV. In five defects' cells, a cutoff of 600 eV or four k-points moved r²SCAN's shifts by at most 0.01 eV, or 2% of their mean size. Between gases, such shifts were within about 5% of those of PySCF with all electrons, though each metal had only two or three gases. No larger cell was tried, and no second code has repeated a film.", "lab_check": "Against hydroxyls' measured O 1s shifts in eight crystalline hydroxides and oxyhydroxides, r²SCAN's were 14% (0.16 eV) off on average, mostly too small, which passes our bar of 25%. LAK's and HSE06's were 12% off. In amorphous InGaZnO₄, ZnGa₂O₄ and ZnAl₂O₄, seven separations of O 1s from a metal's line, less the same in that metal's own oxide, were 92% (0.23 eV) off in r²SCAN, which misses that bar, though the sources themselves scatter by 0.1 to 0.3 eV. The shifts of metal–metal bonds in GaSe and InSe had the right sign and were 33% too small, but are too few for a test. No shift at a vacancy or a hydride was checked.", "series": "XPS shifts: single H atoms in oxygen vacancies in amorphous Ga–Zn oxide (Ga:Zn = 5:1)", "cell": {"name": "cell 4, site 169", "atoms_with_no_defect": "Ga60 Zn12 O102", "side_Å": 12.78, "film's_density_g/cm³": 5.2}, "charge": "−1", "hydrogen_is": "H on metal", "metals_about_the_vacant_site_in_the_perfect_film": "Ga3", "atoms_within_4_Å_of_the_defect_or_described_below,_by_their_numbers_in_this_cell,_xyz_in_Å": "the vacant site: -0.73 1.29 0.10; H 173: 0.00 0.00 0.00; Ga 37: -1.24 -0.64 0.66; Ga 46: 0.38 2.37 0.30; Ga 53: -2.02 2.28 0.43; O 132: -2.80 0.54 0.62; O 120: 1.91 1.43 -0.22; O 172: -1.84 -1.71 -1.04; O 115: 0.66 2.38 2.26; O 163: -0.80 -2.46 1.08; O 98: -1.06 -0.02 2.61; O 78: -2.14 2.92 2.30; O 87: 2.42 -0.27 1.99; O 127: 0.91 3.83 -0.80; Ga 59: -0.87 1.72 3.23; O 119: 2.85 -1.20 -0.84; O 129: -3.31 3.08 -0.61; Ga 24: 3.24 0.11 0.41; Ga 54: -0.92 -3.29 -0.79; Ga 11: 2.22 1.99 -1.93; Ga 6: 1.89 1.06 3.00; Zn 64: 2.36 -2.89 -0.15; O 103: 0.85 2.44 -3.10; Zn 63: -4.34 1.37 -1.04; O 102: 0.82 -3.56 -1.28; O 107: -3.57 0.31 -2.49", "about_this_form": ["The perfect film here is a lower form of the cell, to which the search for this defect led, though the drawn atoms are the first form's.", "Its H is bonded as at charge +1, and metals nearby trap the two further electrons. Except in Ga-rich films with no In, such forms nearly always lie over their site's form at +1 in HSE06, even with the Fermi level at the conduction edge."], "atoms": [{"line": "O 1s of atom 115", "is": "the most changed O within 4 Å", "neighbours_(and_how_many_O_each_metal_has)": "Ga at 1.93 Å (5 O), Ga at 1.94 Å (4 O), Ga at 1.97 Å (3 O), Zn at 2.25 Å (6 O)", "from_the_defect_Å": 2.79, "in_the_perfect_film": "Ga at 1.83 Å (4 O), Ga at 1.84 Å (5 O), Zn at 2.03 Å (5 O)", "moved_from_there_Å": 0.23, "initial-state_shift_in_r²SCAN_eV": 0.46, "of_which_the_change_from_the_perfect_film_eV": 0.55, "shift_with_the_hole_eV": {"r²SCAN": 0.22, "LAK": 0.2, "HSE06": 0.22}}, {"line": "Ga 2p of atom 37", "is": "the nearest metal to an H on metal", "neighbours": "O at 1.92, 1.95, 2.06 and 2.09 Å; H at 1.54 Å; nearest metal Ga at 3.02 Å", "from_the_defect_Å": 1.54, "in_the_perfect_film": "O at 1.89, 1.94, 1.95, 2.01 and 2.06 Å; nearest metal Ga at 2.83 Å", "moved_from_there_Å": 0.16, "initial-state_shift_in_r²SCAN_eV": -0.23, "of_which_the_change_from_the_perfect_film_eV": -0.54, "shift_with_the_hole_eV": {"r²SCAN": -0.39, "LAK": -0.38, "HSE06": -0.43}}, {"line": "Ga 2p of atom 53", "is": "a metal with a share of the trapped electrons", "neighbours": "O at 1.84, 1.92 and 1.98 Å; nearest metal Ga at 2.40 Å", "from_the_defect_Å": 1.66, "in_the_perfect_film": "O at 1.80, 1.86, 1.86 and 1.87 Å; nearest metal Zn at 2.78 Å", "moved_from_there_Å": 0.34, "s_electrons_gained_in_r²SCAN": 0.11, "initial-state_shift_in_r²SCAN_eV": 0.16, "of_which_the_change_from_the_perfect_film_eV": -0.09, "shift_with_the_hole_eV": {"r²SCAN": -0.22, "LAK": -0.25, "HSE06": -0.26}}, {"line": "Ga 2p of atom 46", "is": "a metal with a share of the trapped electrons", "neighbours": "O at 1.87, 1.91 and 1.97 Å; nearest metal Ga at 2.40 Å", "from_the_defect_Å": 1.56, "in_the_perfect_film": "O at 1.81, 1.83, 1.86 and 1.87 Å; nearest metal Ga at 2.97 Å", "moved_from_there_Å": 0.43, "s_electrons_gained_in_r²SCAN": 0.1, "initial-state_shift_in_r²SCAN_eV": 0.13, "of_which_the_change_from_the_perfect_film_eV": 0.36, "shift_with_the_hole_eV": {"r²SCAN": -0.25, "LAK": -0.28, "HSE06": -0.29}}], "other_atoms_within_4_Å": {"columns": "the atom (and its neighbours), its distance from the defect in Å, its initial-state shift in r²SCAN, and the change in that from the perfect film, in eV", "rows": ["O 132 (Ga3Zn) 2.26 -0.02 0.04", "O 120 (Ga3) 2.40 -0.20 -0.04", "O 172 (Ga3) 2.72 -0.20 -0.23", "O 163 (Ga3Zn, was Ga3) 2.80 -0.03 0.09", "O 98 (Ga3) 2.82 -0.36 -0.17", "O 78 (Ga4) 3.08 0.74 -0.10", "O 87 (Ga2) 3.14 -0.46 0.25", "O 127 (Ga2Zn) 3.16 -0.20 -0.10", "Ga 59 (5 O) 3.16 0.34 0.11", "O 119 (Ga2Zn) 3.21 -0.63 0.04", "O 129 (Ga2Zn) 3.21 0.17 -0.08", "Ga 24 (5 O) 3.27 -0.82 0.12", "Ga 54 (5 O) 3.51 -0.33 0.00", "Ga 11 (4 O) 3.55 -0.20 -0.02", "Ga 6 (4 O) 3.70 0.26 0.08", "Zn 64 (4 O) 3.74 -0.14 0.10", "O 103 (Ga2Zn) 3.75 -0.19 -0.09", "Zn 63 (5 O) 3.79 -0.28 -0.15", "O 102 (Ga2Zn) 3.87 -0.25 0.09", "O 107 (GaZn2) 3.96 -0.27 0.01"]}, "initial-state_shifts_in_r²SCAN_of_the_cell's_101_O": {"mean_change_from_the_perfect_film_of_the_14_within_4_Å_eV": 0.02, "greatest_eV": {"here": 0.74, "at_the_same_sites_in_the_perfect_film": 0.84}, "number_over_+0.8_eV": {"here": 0, "at_the_same_sites_in_the_perfect_film": 1}}, "rough_addition_to_the_shifts_beside_the_defect_if_it_were_alone,_with_no_background_or_free_carriers,_as_a_point_charge_in_the_film's_calculated_static_permittivity_eV": -0.24, "mean_seconds_for_one_hole_on_16_vCPUs,_with_the_last_two_starting_from_r²SCAN's_orbitals": {"the start in PBEsol": 322, "r²SCAN": 431, "LAK": 416, "HSE06": 3110}, "run_times": ["r²SCAN ground state, with core levels and field gradients, in VASP, 2 runs (174 atoms): 608 to 703 s each on 16 vCPUs (AMD EPYC).", "single points with a core hole in r²SCAN, then LAK, then HSE06, in VASP, 4 runs (174 atoms): 3,320 to 5,027 s each on 16 vCPUs (AMD EPYC, Intel Xeon).", "LAK ground state, with core levels and field gradients, in VASP (174 atoms): 685 s on 16 vCPUs (AMD EPYC).", "HSE06 ground state, with core levels and field gradients, in VASP (174 atoms): 2,456 s on 16 vCPUs (AMD EPYC)."]}